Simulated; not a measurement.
{"formula": "Y3Pd4Zn7", "space_group": "C2/m", "property": "relaxed structure and formation energy", "method": {"name": "r²SCAN", "program": "dft", "known_error": "On alloys and other crystals with few anions or none in our tests, it missed measured formation enthalpies by 0.05 eV per atom and volumes by 1.5% on average. Its competing phases and elements may have used any of our builds. Put on one zero, their energies agreed within 0.13 meV per atom in nine of ten, but about one magnetic run in fifty ended in another state."}, "notes": ["A learned potential took the relaxation's first steps, and DFT finished it. No distortion of lower symmetry was looked for, except any that an order of spins or orbitals brings, so the crystal may be unstable against one.", "The hull is built from a list of measured and predicted phases of these elements, in the same method. Most of those were relaxed by a learned potential and then loosely by DFT, which in a few left the potential's cell as it was.", "In our tests the cohesive energies of 22 transition metals missed by 0.4 eV per atom on average, and a compound carries its elements' errors in proportion.", "The states at the Fermi level are averaged over about 0.1 eV.", "A label such as Y1 counts that element's sites, in the structure's order.", "The formation energy is relative to hcp Y (ferromagnetic in r²SCAN, unlike the real metal; the moments lower that metal by about 40 meV per Y atom), fcc Pd (ferromagnetic in r²SCAN, unlike the real metal; the moments lower that metal by about 10 meV per Pd atom) and hcp Zn.", "Our list of phases has no other structure of this formula, so none was compared."], "values": {"formation_energy_eV_per_atom": -0.627, "energy_above_hull_meV_per_atom": 26, "cohesive_energy_eV_per_atom": 3.42, "band_gap_eV": 0.0, "states_at_fermi_level_per_eV_per_atom": 0.45, "unenhanced_sommerfeld_coefficient_mJ_per_K2_per_mol_of_atoms": 1.06, "density_g_per_cm3": 7.72, "volume_Å3_per_atom": 17.67, "magnetic_order": "none", "dimensions_of_bonding": 3, "is_polar": false, "nearest_neighbours_Å": {"Pd–Zn": 2.53, "Zn–Zn": 2.54, "Y–Pd": 2.89}, "neighbours": {"Y1": "6 Pd (2 at 2.89 and 4 at 3.31 Å) and 10 Zn (2 at 3.09, 4 at 3.33 and 4 at 3.47 Å)", "Y2": "6 Pd at 2.96 to 3.48 Å and 10 Zn at 3.04 to 3.31 Å", "Pd1": "6 Zn at 2.53 to 2.66 Å and 4 Y (1 at 2.89, 2 at 3.06 and 1 at 3.48 Å) [1 more Zn at 3.13 Å]", "Pd2": "5 Zn at 2.53 to 2.63 Å and 5 Y (2 at 2.96, 2 at 3.31 and 1 at 3.43 Å)", "Zn1": "2 Pd at 2.53 Å, 6 Zn (2 at 2.54 and 4 at 2.85 Å) and 4 Y at 3.31 Å", "Zn2": "3 Zn (1 at 2.54 and 2 at 2.71 Å), 3 Pd (2 at 2.59 and 1 at 2.63 Å) and 4 Y (1 at 3.09, 2 at 3.13 and 1 at 3.26 Å) [1 more Pd at 3.13 Å]", "Zn3": "4 Pd (1 at 2.57, 2 at 2.58 and 1 at 2.65 Å), 1 Zn at 2.62 Å and 5 Y (2 at 3.05, 1 at 3.12 and 2 at 3.33 Å)", "Zn4": "3 Pd (1 at 2.53 and 2 at 2.66 Å), 5 Zn (1 at 2.62, 2 at 2.71 and 2 at 2.85 Å) and 4 Y (1 at 3.04, 1 at 3.16 and 2 at 3.47 Å)"}, "shortest_distances_of_other_pairs_Å": {"Pd–Pd": 3.7, "Y–Y": 3.77}, "lowest_mixture_of_other_formulas": [{"formula": "YPd2Zn3", "space_group": "P6/mmm", "share_of_atoms": 0.643, "formation_energy_eV_per_atom": -0.668, "structure_is_by_analogy": true}, {"formula": "YPdZn", "space_group": "Pnma", "share_of_atoms": 0.214, "formation_energy_eV_per_atom": -0.771, "structure_is_from": "the Materials Project"}, {"formula": "YZn3", "space_group": "Pnma", "share_of_atoms": 0.143, "formation_energy_eV_per_atom": -0.407, "structure_is_from": "the Materials Project"}], "energy_above_that_mixture_meV_per_atom": 26}, "structure": {"cell": {"a": 15.144, "b": 4.353, "c": 9.088, "beta": 124.3}, "sites": [["Y", "2a", 0, 0, 0], ["Y", "4i", 0.3013, 0, 0.2967], ["Pd", "4i", 0.1179, 0, 0.8368], ["Pd", "4i", 0.329, 0, 0.6978], ["Zn", "2c", 0, 0, 0.5], ["Zn", "4i", 0.1323, 0, 0.4116], ["Zn", "4i", 0.3264, 0, 0.9783], ["Zn", "4i", 0.4971, 0, 0.7002]], "relaxed_in": "r²SCAN", "before_relaxation": {"source": "a guess, made by putting other elements into a known structure and scaling its cell", "space_group": "C2/m", "cell": {"a": 15.386, "b": 4.377, "c": 9.239, "beta": 124.02}, "sites": [["Y", "2a", 0, 0, 0], ["Y", "4i", 0.2954, 0, 0.2873], ["Pd", "4i", 0.1188, 0, 0.8331], ["Pd", "4i", 0.3387, 0, 0.7145], ["Zn", "2c", 0, 0, 0.5], ["Zn", "4i", 0.1436, 0, 0.4224], ["Zn", "4i", 0.328, 0, 0.9827], ["Zn", "4i", 0.4972, 0, 0.6901]]}}, "notes_on_the_results": {"notes": ["No lower state came from starting with parallel or opposed spins."]}, "run_times": {"relaxation_and_ground_state": ["The learned potential PET-MAD, first guess at the structure, which DFT may not use (14 atoms): 18 s on 4 vCPUs (AMD EPYC).", "r²SCAN single point, 4 runs (14 atoms): from 15 s (144 k-points, light settings) to 19 s (160 k-points, light settings) on 4 vCPUs (AMD EPYC), summing to 66 s.", "r²SCAN single point, 10 runs: from 9 s (14 atoms, 135 k-points, spin-polarised, light settings) to 59 s (28 atoms, 72 k-points, spin-polarised, light settings) on 16 vCPUs, summing to 3.7 min.", "r²SCAN relaxation, 2 runs (14 atoms): 13 s (144 k-points, 6 steps) and 24 s (400 k-points, 4 steps) on 16 vCPUs (AMD EPYC).", "r²SCAN single point with band energies (14 atoms, 200 k-points, bands at 270 k-points): 20 s on 16 vCPUs (AMD EPYC).", "Together these used 80 vCPU-minutes."]}}